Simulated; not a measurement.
{"formula": "Sr2ZnSbP", "space_group": "P2_1/m", "property": "point defect", "of": {"defect": "P on Sb's site"}, "method": {"name": "r²SCAN+rVV10 supercell at one k-point, searched from several starting structures in PBEsol, corrected for its size, and set against HSE06's band edges", "program": "VASP 6.6.1, with our DFT code for the band edges and the permittivity, and pydefect 0.10.1 for the correction"}, "notes": ["Charges from +2 to −2 were calculated, in a supercell of 50 atoms whose images lie 11.1 Å apart. There, at one mean-value k-point, away from Γ, VASP relaxed 16 defect structures with PBEsol, and then, with r²SCAN+rVV10, the best at each charge that the defect held. A relaxation stops, often at its first step in the second functional, once it is predicted to gain under 4 meV more in the first or 8 meV in the second, and that gain is counted. One that runs out of steps may have up to 50 meV left. The size correction (after Kumagai and Oba) uses a static permittivity of 12.8 to 18.1 by axis.", "An electron that might trap itself beside it wasn't sought. Only the nearest neighbours are listed, so longer bonds may be left out.", "The remaining notes are on the crystal's structure and ground state.", "Without spin–orbit coupling, a narrow gap in r²SCAN+rVV10 of a compound of Sb, Te, Hg or Tl can be too wide as well as too narrow."], "caution": "Some of these results are doubtful; see the notes after them.", "structure": {"cell": {"a": 7.528, "b": 4.423, "c": 9.309, "beta": 106.76}, "sites": [["Sr", "2e", 0.1894, 0.25, 0.3951], ["Sr", "2e", 0.2263, 0.25, 0.9698], ["Zn", "2e", 0.5143, 0.25, 0.7379], ["Sb", "2e", 0.6901, 0.25, 0.3018], ["P", "2e", 0.8259, 0.25, 0.8234]], "relaxed_in": "r²SCAN+rVV10", "starting_structure": "a calculated one from the Alexandria database"}, "values": {"host_band_gap_eV": 0.99, "stable_charges": [0], "transition_levels": [], "formation_energy_with_fermi_level_at_valence_band_top_eV": {"0": 0.48}, "formation_energy_with_fermi_level_in_mid_gap_eV": 0.48}, "ground_state": {"method": "r²SCAN+rVV10", "program": "our DFT code", "energy_above_hull_meV_per_atom": 9, "magnetic_order": "none"}, "notes_on_the_results": {"notes": ["Aligned by the mean electrostatic potential, HSE06's valence-band top lies 0.22 eV below r²SCAN+rVV10's, and its conduction-band bottom 0.13 eV above r²SCAN+rVV10's, whose gap is 0.65 eV with the supercell's settings. These values leave out spin–orbit coupling, which narrows the ground state's gap by 0.03 eV. Unless it is said below, a deep level stays put while those edges move, so its depth changes by that edge's shift.", "The defect is neutral at every Fermi level, with no level in the gap.", "At a charge of 0, it has 2 Zn at 2.38 Å and 5 Sr at 3.40 to 3.56 Å, where Sb had 2 Zn at 2.66 Å and 5 Sr at 3.49 to 3.61 Å.", "These energies put the crystal 9 meV per atom above its competing phases of other formulas, which is within the functional's error, so it is taken as level with them, which narrows the chemical potentials' range or fixes them.", "With the Fermi level at the valence-band top, the formation energy is 1.80 eV at a charge of +2. By these runs that charge is never stable, and in a larger cell the defect may not keep it."], "on_the_method": {"known_error": "This sort of defect wasn't checked systematically, but donors' levels deeper than 0.1 eV were 0.4 eV from measured ones on average, and anion vacancies' 0.6 eV; formation energies were 0.5 eV off for Schottky and Frenkel pairs, nearly all in halides, and a like calculation of neutral oxygen vacancies was 0.8 eV off."}}, "run_times": {"this_property": ["Our DFT code, r²SCAN single point, 2 runs (10 atoms): 16 s (36 k-points) and 20 s (140 k-points) on 4 vCPUs (AMD EPYC).", "Our DFT code, r²SCAN single point with band energies (10 atoms, 72 k-points, bands at 134 k-points): 14 s on 16 vCPUs (AMD EPYC).", "Our DFT code, r²SCAN single point with band energies, 2 runs (10 atoms, 72 k-points): 12 s (bands at 16 k-points) and 14 s (bands at 15 k-points) on 4 vCPUs (AMD EPYC).", "Our DFT code, HSE06 single point with band energies (10 atoms, 48 k-points, bands at 1 k-point): 1.7 min on 16 vCPUs (Intel Xeon).", "Our DFT code, r²SCAN single point with band energies (10 atoms, 72 k-points, bands at 4 k-points): 16 s on 4 vCPUs (Intel Xeon).", "Our DFT code, r²SCAN DFPT Γ-point phonons, permittivity and Born charges with their ground state (10 atoms, 72 k-points, 216-point k-mesh for the density and further k-points of its own for the field's response): 2.6 min on 16 vCPUs (Intel Xeon).", "pydefect, finite-size charge corrections, 13 runs: 1 to 3 s each on 4 vCPUs (AMD EPYC), summing to 24 s.", "Its runs, timed or not, include those on the perfect crystal, and any on an element, but not those behind its hull of competing phases."]}}